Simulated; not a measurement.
{"formula": "Mn3(P2O7)2", "space_group": "P-1", "property": "phonon spectrum", "method": {"name": "harmonic phonons by finite displacements in r²SCAN+U", "program": "Our DFT code for the forces and phonopy 4.13 for the interpolation, with our own scripts for the force constants and sums", "known_error": "In our tests of r²SCAN, 11 of 136 crystals with a measured structure had an imaginary mode, and in 7 crystals whose lowest mode was at 20i to 73i cm⁻¹, VASP's lay within 9 cm⁻¹ of it."}, "notes": ["The force constants are from frozen waves at 8 distinct wavevectors, on a superlattice that is at least 11 Å across.", "The electrons are smeared by 0.15 eV, which weakens any anomaly that comes from the Fermi surface.", "The zone's boundary is listed only where a wave doubles the cell.", "r²SCAN can invent an imaginary mode in a magnetic metal: in our test it gave a stable ferromagnet (hcp Co) a large one, in two programs.", "The k-points can move a metal's low modes far: in our tests a denser mesh raised one by half in one metal, and made a large imaginary one real in another.", "The dispersion's lines are in the reciprocal axes of the conventional cell, and run from Γ up to the wave that doubles the primitive cell. A point with * is interpolated, which is least sure for the lowest branches, and can make a real mode imaginary.", "A negative frequency is an imaginary one.", "Wavevectors q are in the reciprocal axes of the conventional cell.", "The remaining notes are on the crystal's structure and ground state.", "In our tests on oxides, the gap in r²SCAN with a U missed measured ones by 0.5 eV on average, and was about as often too wide as too narrow.", "r²SCAN+U can choose the wrong magnetic order, or give one to a crystal that really has none."], "caution": "Some of these results are doubtful; see the notes after them.", "structure": {"cell": {"a": 5.995, "b": 6.58, "c": 7.564, "alpha": 79.73, "beta": 73.62, "gamma": 74.79}, "sites": [["Mn", "1a", 0, 0, 0], ["Mn", "2i", 0.2467, 0.4675, 0.3378], ["P", "2i", 0.212, 0.6982, 0.6875], ["P", "2i", 0.3661, 0.3031, 0.9309], ["O", "2i", 0.061, 0.9019, 0.7644], ["O", "2i", 0.0811, 0.6141, 0.5734], ["O", "2i", 0.2161, 0.5353, 0.8713], ["O", "2i", 0.2458, 0.1468, 0.8872], ["O", "2i", 0.3367, 0.2964, 0.1358], ["O", "2i", 0.3771, 0.7165, 0.18], ["O", "2i", 0.46, 0.7008, 0.5747]], "relaxed_in": "r²SCAN+U (U = 1.7 eV on Mn)", "starting_structure": "a calculated one from the Materials Project"}, "values": {"has_imaginary_modes": true, "most_imaginary_frequency_cm-1": -98, "most_imaginary_at": "q = (1/2, 1/2, 1/2)", "highest_frequency_cm-1": 1206, "optical_frequencies_at_gamma_cm-1": [47, 82, 92, 109, 122, 140, 148, 148, 157, 170, 176, 207, 209, 218, 230, 232, 271, 276, 295, 306, 306, 309, 329, 336, 356, 365, 373, 375, 400, 410, 417, 434, 481, 484, 519, 521, 531, 544, 557, 565, 585, 603, 606, 619, 715, 739, 894, 917, 955, 977, 1034, 1042, 1048, 1068, 1070, 1077, 1104, 1144, 1160, 1201], "frequencies_at_zone_boundary_cm-1": {"q = (1/2, 1/2, 1/2)": [-98, 32, 37, 67, 79, 106, 124, 125, 140, 141, 153, 158, 167, 182, 195, 203, 206, 236, 246, 274, 281, 282, 295, 301, 310, 339, 349, 349, 365, 367, 380, 396, 403, 405, 420, 487, 504, 518, 523, 538, 548, 550, 573, 581, 588, 597, 631, 711, 748, 897, 911, 965, 986, 1036, 1042, 1043, 1056, 1071, 1088, 1125, 1132, 1168, 1191], "q = (1/2, 0, 1/2)": [-94, -47, 81, 89, 92, 101, 122, 125, 141, 148, 155, 172, 178, 182, 187, 188, 209, 224, 247, 259, 270, 292, 300, 300, 308, 332, 347, 354, 362, 365, 386, 405, 408, 411, 418, 483, 497, 521, 530, 532, 545, 546, 554, 585, 606, 614, 616, 726, 734, 899, 905, 967, 967, 1035, 1044, 1054, 1066, 1066, 1083, 1121, 1130, 1159, 1201], "q = (1/2, 0, 0)": [-50, 32, 54, 96, 97, 102, 125, 140, 146, 148, 165, 176, 186, 188, 193, 203, 225, 249, 255, 262, 276, 278, 286, 295, 309, 326, 337, 357, 360, 367, 390, 399, 400, 405, 426, 491, 497, 514, 517, 531, 547, 555, 580, 580, 604, 604, 614, 724, 736, 893, 915, 963, 968, 1038, 1039, 1051, 1056, 1075, 1114, 1121, 1124, 1172, 1205], "q = (1/2, 1/2, 0)": [28, 46, 49, 89, 96, 118, 126, 136, 139, 150, 165, 171, 176, 182, 191, 207, 211, 232, 260, 263, 264, 287, 292, 299, 301, 328, 348, 350, 363, 370, 386, 388, 398, 412, 434, 492, 500, 506, 525, 542, 546, 552, 576, 581, 599, 605, 621, 712, 743, 896, 914, 974, 976, 1038, 1042, 1043, 1054, 1085, 1107, 1118, 1134, 1166, 1201], "q = (0, 1/2, 0)": [31, 58, 63, 71, 83, 92, 93, 125, 135, 146, 148, 162, 163, 176, 197, 218, 220, 229, 234, 247, 280, 289, 291, 305, 315, 330, 348, 349, 365, 372, 392, 393, 420, 420, 432, 479, 492, 503, 520, 528, 553, 558, 580, 588, 595, 604, 628, 722, 732, 897, 912, 966, 999, 1038, 1042, 1049, 1059, 1070, 1071, 1130, 1130, 1175, 1186], "q = (0, 0, 1/2)": [34, 59, 62, 89, 91, 117, 117, 134, 135, 140, 143, 155, 170, 180, 184, 202, 206, 236, 239, 244, 289, 303, 305, 310, 321, 328, 362, 363, 363, 369, 381, 393, 411, 418, 424, 474, 498, 516, 528, 534, 538, 563, 568, 569, 608, 610, 619, 724, 733, 894, 903, 960, 968, 1038, 1038, 1052, 1066, 1070, 1103, 1123, 1129, 1173, 1200], "q = (0, 1/2, 1/2)": [36, 51, 75, 76, 93, 107, 114, 117, 130, 135, 145, 151, 160, 176, 196, 213, 220, 239, 248, 265, 271, 295, 303, 308, 326, 338, 343, 352, 366, 370, 391, 392, 408, 416, 430, 486, 492, 521, 524, 532, 539, 560, 562, 571, 595, 605, 639, 727, 732, 894, 910, 964, 1004, 1040, 1041, 1047, 1053, 1064, 1102, 1127, 1127, 1160, 1204]}, "dispersion_cm-1": {"(ζ, 0, 0)": {"ζ = 0": [0, 0, 0, 47, 82, 92, 109, 122, 140, 148, 148, 157, 170, 176, 207, 209, 218, 230, 232, 271, 276, 295, 306, 306, 309, 329, 336, 356, 365, 373, 375, 400, 410, 417, 434, 481, 484, 519, 521, 531, 544, 557, 565, 585, 603, 606, 619, 715, 739, 894, 917, 955, 977, 1034, 1043, 1048, 1068, 1070, 1077, 1104, 1144, 1160, 1201], "ζ = 1/4*": [-34, 22, 40, 55, 91, 99, 113, 135, 138, 152, 160, 168, 176, 185, 195, 209, 223, 229, 245, 266, 278, 289, 294, 303, 311, 326, 339, 357, 360, 369, 388, 400, 404, 410, 430, 489, 492, 515, 519, 527, 544, 553, 576, 581, 603, 606, 617, 721, 737, 894, 916, 958, 972, 1036, 1041, 1053, 1057, 1073, 1101, 1111, 1136, 1164, 1201], "ζ = 1/2": [-50, 32, 54, 96, 97, 102, 125, 140, 146, 148, 165, 176, 186, 188, 193, 203, 225, 249, 255, 262, 276, 278, 286, 295, 309, 326, 337, 357, 360, 367, 390, 399, 400, 405, 426, 491, 497, 514, 517, 531, 547, 555, 580, 580, 604, 604, 614, 724, 736, 893, 915, 963, 968, 1038, 1039, 1051, 1056, 1075, 1114, 1121, 1124, 1172, 1205]}, "(0, ζ, 0)": {"ζ = 0": [0, 0, 0, 47, 82, 92, 109, 122, 140, 148, 148, 157, 170, 176, 207, 209, 218, 230, 232, 271, 276, 295, 306, 306, 309, 329, 336, 356, 365, 373, 375, 400, 410, 417, 434, 481, 484, 519, 521, 531, 544, 557, 565, 585, 603, 606, 619, 715, 739, 894, 917, 955, 977, 1034, 1043, 1048, 1068, 1070, 1077, 1104, 1144, 1160, 1201], "ζ = 1/4*": [16, 34, 47, 66, 76, 88, 105, 115, 140, 147, 153, 156, 169, 174, 206, 212, 220, 227, 241, 253, 276, 297, 299, 302, 310, 327, 343, 353, 364, 374, 383, 398, 414, 420, 433, 480, 487, 510, 523, 529, 550, 559, 573, 587, 592, 607, 625, 718, 736, 896, 915, 968, 979, 1035, 1045, 1048, 1063, 1069, 1073, 1117, 1139, 1165, 1195], "ζ = 1/2": [31, 58, 63, 71, 83, 92, 93, 125, 135, 146, 148, 162, 163, 176, 197, 218, 220, 229, 234, 247, 280, 289, 291, 305, 315, 330, 348, 349, 365, 372, 392, 393, 420, 420, 432, 479, 492, 503, 520, 528, 553, 558, 580, 588, 595, 604, 628, 722, 732, 897, 912, 966, 999, 1038, 1042, 1049, 1059, 1070, 1071, 1130, 1130, 1175, 1186]}, "(0, 0, ζ)": {"ζ = 0": [0, 0, 0, 47, 82, 92, 109, 122, 140, 148, 148, 157, 170, 176, 207, 209, 218, 230, 232, 271, 276, 295, 306, 306, 309, 329, 336, 356, 365, 373, 375, 400, 410, 417, 434, 481, 484, 519, 521, 531, 544, 557, 565, 585, 603, 606, 619, 715, 739, 894, 917, 955, 977, 1034, 1043, 1048, 1068, 1070, 1077, 1104, 1144, 1160, 1201], "ζ = 1/4*": [19, 39, 62, 71, 87, 102, 113, 118, 129, 150, 155, 158, 170, 178, 196, 204, 215, 234, 239, 243, 290, 296, 304, 309, 318, 333, 344, 354, 367, 372, 377, 397, 411, 419, 428, 477, 490, 518, 524, 533, 541, 562, 565, 577, 603, 609, 621, 719, 737, 894, 908, 958, 973, 1036, 1041, 1050, 1065, 1069, 1098, 1107, 1135, 1166, 1202], "ζ = 1/2": [34, 59, 62, 89, 91, 117, 117, 134, 135, 140, 143, 155, 170, 180, 184, 202, 206, 236, 239, 244, 289, 303, 305, 310, 321, 328, 362, 363, 363, 369, 381, 393, 411, 418, 424, 474, 498, 516, 528, 534, 538, 563, 568, 569, 608, 610, 619, 724, 733, 894, 903, 960, 968, 1038, 1038, 1052, 1066, 1070, 1103, 1123, 1129, 1173, 1200]}}, "density_of_states": {"bin_width_cm-1": 100, "percent_of_modes": [7, 15, 13, 14, 8, 13, 3, 3, 2, 5, 9, 6, 1], "percent_imaginary": 1.2}, "mean_frequency_cm-1": null, "zero_point_energy_meV_per_atom": null, "vibrational_entropy_J_per_K_mol_atoms": null, "isochoric_heat_capacity_J_per_K_mol_atoms": null}, "ground_state": {"method": "r²SCAN+U", "program": "our DFT code", "energy_above_hull_meV_per_atom": 60, "magnetic_order": "ferromagnetic", "kind_of_order_is_decided_in_this_method": false}, "notes_on_the_results": {"notes": ["The imaginary modes weren't calculated again with more k-points, although too few can make one where the bands are steep.", "There are imaginary modes at 3 of the 8 wavevectors that were calculated. The lowest calculated mode is 98i cm⁻¹ at q = (1/2, 1/2, 1/2). It has 69% of its kinetic energy on O, 18% on Mn and 12% on P. O moves furthest. So the crystal, as calculated, would distort at 0 K, unless zero-point motion prevents it. Heat can make such a structure stable, which harmonic phonons can't show.", "The sums over the modes don't count as values, since they need every mode to be real. With every imaginary mode, which is 1.2% of all, taken as a real one of the same size, the sums over the zone give a mean frequency of 492 cm⁻¹, a zero-point energy of 91.6 meV per atom, and at 298 K an entropy of 17.2 and a heat capacity of 16.2 J/(K·mol of atoms). The lowest gap in the spectrum runs from 434 to 474 cm⁻¹.", "It's calculated as a metal, without LO–TO splitting, so if the real crystal has a gap, the top of each band of modes may be too low.", "The forces are those of its calculated ferromagnetic order at 0 K.", "The remaining notes are on the crystal's structure and ground state.", "Another structure of this formula, one from the Materials Project in space group P2_1/c, lies 36 meV per atom below the crystal.", "The magnetic order is undecided, since the lowest states are too close to rank with confidence.", "The gap depends on the order: in r²SCAN+U and on the same k-points, another state, with opposed spins and no net moment, has a gap of 0.27 eV."]}, "run_times": {"this_property": ["Our DFT code, r²SCAN+U single point, 298 runs (spin-polarised): from 36 s (21 atoms, 192 k-points) to 4.9 min (42 atoms, 96 k-points) on 16 vCPUs, summing to 12 h.", "phonopy, phonon spectrum and thermal properties from given force constants (21 atoms): 3 s on 4 vCPUs (AMD EPYC).", "phonopy, phonon density of states from given force constants (21 atoms): 3 s on 4 vCPUs (AMD EPYC).", "phonopy, phonon dispersion from given force constants (21 atoms): 2 s on 4 vCPUs (AMD EPYC).", "Together these used 198 vCPU-hours."]}}